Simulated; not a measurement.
{"formula": "RbSc(CO3)2", "space_group": "C2/c", "property": "electric field gradients and quadrupole couplings", "method": {"name": "r²SCAN", "program": "dft", "known_error": "In our tests on 74 crystals, 83 quadrupole couplings of various elements lay typically 10% from the measured ones, and within 25% four times in five, though small ones can be far off."}, "notes": ["The gradients are for atoms at rest. Vzz is the tensor's principal value of largest size. A coupling is the size of eQVzz/h, for the isotope's tabulated quadrupole moment Q (Stone, IAEA, INDC(NDS)-0833, 2021). A site's number counts its element's sites in the structure's order.", "The remaining notes are on the crystal's structure and ground state.", "The gap in r²SCAN is typically 20 to 30% too narrow, by our tests."], "caution": "Some of these results are doubtful; see the notes after them.", "values": {"sites": {"Rb": {"Vzz_1e21_V_per_m2": 4.52, "asymmetry": 0.14, "isotope": "87Rb", "quadrupole_coupling_size_MHz": 14.6, "highest_NQR_line_MHz": 7.31}, "Sc": {"Vzz_1e21_V_per_m2": -1.67, "asymmetry": 0.35, "Vzz_axis": "towards a neighbouring O", "isotope": "45Sc", "quadrupole_coupling_size_MHz": 8.87, "highest_NQR_line_MHz": 1.88}, "C": {"Vzz_1e21_V_per_m2": 2.88, "asymmetry": 0.06}, "O1": {"Vzz_1e21_V_per_m2": 12.5, "asymmetry": 0.86, "isotope": "17O", "quadrupole_coupling_size_MHz": 7.72, "highest_NQR_line_MHz": 2.09}, "O2": {"Vzz_1e21_V_per_m2": 12.4, "asymmetry": 0.91, "isotope": "17O", "quadrupole_coupling_size_MHz": 7.67, "highest_NQR_line_MHz": 2.06}, "O3": {"Vzz_1e21_V_per_m2": 12.3, "asymmetry": 0.88, "isotope": "17O", "quadrupole_coupling_size_MHz": 7.6, "highest_NQR_line_MHz": 2.05}}}, "structure": {"cell": {"a": 8.587, "b": 9.525, "c": 6.959, "beta": 110.31}, "sites": [["Rb", "4e", 0, 0.1003, 0.25], ["Sc", "4e", 0, 0.6635, 0.25], ["C", "8f", 0.2052, 0.3921, 0.2116], ["O", "8f", 0.086, 0.3362, 0.0655], ["O", "8f", 0.1559, 0.1727, 0.7103], ["O", "8f", 0.1881, 0.4877, 0.7844]], "relaxed_in": "r²SCAN", "starting_structure": "a calculated one from the Alexandria database"}, "ground_state": {"method": "r²SCAN", "program": "dft", "energy_above_hull_meV_per_atom": 11, "magnetic_order": "none"}, "notes_on_the_results": {"notes": ["Where the asymmetry is near 1, Vzz's sign and axis say little.", "The remaining notes are on the crystal's structure and ground state.", "The crystal lies 11 meV per atom above another structure of this formula, one from our own calculations in space group R-3."]}, "run_times": {"this_property": ["r²SCAN single point with electric field gradients (20 atoms, 160 k-points): 11 s on 16 vCPUs (Intel Xeon)."]}}